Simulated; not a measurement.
{"material": "amorphous Mg₂Ta₂O₇ on 4H-SiC", "family": "amorphous insulators on GaN and silicon carbide", "design": {"channel": "4H-SiC", "host": "Ta", "guest": "Mg", "share": 0.5, "nitrogen": 0}, "what": "one cell of amorphous Mg₂Ta₂O₇", "formula": "Mg20Ta20O70", "method": "Quenched from the melt with the learned potential PET-MAD, which also gave the vibrations, and relaxed with its cell in r²SCAN (our DFT code). The gap with vibrations is from one snapshot, so its difference from the gap at rest is noisy. A gap is at Γ. It passes over one filled level for every 20 anions, and up to as many empty ones that are spread over fewer than ten atoms. The optical permittivity is from r²SCAN in VASP.", "check_against_measurements": {"summary": "Barriers for holes were compared with 18 photoemission values from three groups, mostly of simple oxides on GaN. A change of insulator within one group's values was 0.63 eV off, against 1.03 eV for predicting no change, but among the metal oxides alone it was hardly better than predicting no change. Barriers for electrons failed the same check (1.6 eV off, no better than no change), and oxynitrides, the interface's own dipole and the other properties are unchecked.", "properties": {"barrier for holes": {"bar": "missed, with an error in a change of 0.63 eV, where 0.5 was allowed and predicting no change gives 1.03", "least_change_taken_as_resolved": "0.65 eV"}}, "failed": {"barrier for electrons": "an error in a change of 1.63 eV, against a bar of 0.50 and 1.60 for predicting no change"}}, "known_limit": "Against 12 measured cases on GaN and SiC, ten of this method's conduction edges were within about 0.8 eV, as often high as low. MgO's was about 3 eV too low, and that of an oxide of Al and Ti 1.5 eV too high. So a change in the barrier for electrons between insulators was no better than predicting none.", "caveats": ["By our own rule, a cell is partly crystallised if its cations' strongest Bragg peak is over half a perfect crystal's. Glassy ones have 0.15 to 0.4 of it, and some lie between.", "The hybrid's gaps of these glasses can miss those of real films by about 2 eV either way. Silica's is 9.9 eV against a measured 8.9 (Afanas'ev and Stesmans, 2000), and MgO's barriers on GaN are 2.3 eV for holes and 0.1 for electrons, against a measured 1.2 and 2.8 (Supardan and colleagues, 2019)."], "quench_ps": 14.4, "partly_crystallised": false, "density_g_cm3": 6.052, "optical_permittivity_zz": 3.445, "gap_ev": {"r2scan": 4.229, "hse06": 5.327, "dielectric_dependent_pbe0": 6.48, "dielectric_dependent_pbe0_with_vibrations": 6.342}, "cations": {"Mg": {"anions_around": 4.9, "median_bond_angstrom": 2.045}, "Ta": {"anions_around": 5.7, "median_bond_angstrom": 1.983}}, "largest_force_left_ev_angstrom": 0.032, "structure_from_learned_potential": {"lattice_angstrom": [[11.303, 0.0, 0.0], [0.0, 11.303, 0.0], [0.0, 0.0, 11.303]], "sites_fractional": [["O", 0.8661, 0.5116, 0.0564], ["Ta", 0.2856, 0.5594, 0.6607], ["O", 0.3753, 0.8867, 0.2307], ["O", 0.9095, 0.1898, 0.6809], ["O", 0.3316, 0.502, 0.0512], ["Ta", 0.7444, 0.4977, 0.1877], ["Ta", 0.3321, 0.1899, 0.019], ["Ta", 0.0405, 0.8877, 0.3076], ["Ta", 0.6773, 0.0343, 0.7553], ["O", 0.208, 0.0939, 0.0711], ["Mg", 0.9424, 0.3412, 0.1011], ["O", 0.218, 0.8792, 0.9399], ["O", 0.9864, 0.9488, 0.0044], ["O", 0.3467, 0.3361, 0.7414], ["O", 0.3803, 0.8707, 0.753], ["O", 0.1487, 0.4842, 0.5626], ["Mg", 0.8059, 0.5847, 0.9033], ["O", 0.0786, 0.8675, 0.7719], ["O", 0.2536, 0.1918, 0.3787], ["O", 0.4025, 0.977, 0.4761], ["Mg", 0.9685, 0.0247, 0.7157], ["Mg", 0.2436, 0.3478, 0.4917], ["Mg", 0.8427, 0.1841, 0.5248], ["O", 0.1256, 0.5995, 0.2738], ["O", 0.7295, 0.6706, 0.1456], ["O", 0.1878, 0.5411, 0.7928], ["O", 0.6684, 0.6569, 0.8208], ["Mg", 0.5114, 0.7632, 0.8217], ["O", 0.8863, 0.5208, 0.519], ["O", 0.7826, 0.7562, 0.586], ["Ta", 0.4772, 0.2932, 0.6428], ["Mg", 0.4079, 0.2202, 0.3159], ["O", 0.401, 0.4893, 0.2744], ["O", 0.1101, 0.0931, 0.8001], ["O", 0.4266, 0.6234, 0.7309], ["Ta", 0.6592, 0.1994, 0.2571], ["O", 0.087, 0.4525, 0.0966], ["Mg", 0.4799, 0.5598, 0.4206], ["O", 0.1369, 0.3752, 0.3419], ["O", 0.7552, 0.0382, 0.5835], ["Mg", 0.1931, 0.4739, 0.9524], ["O", 0.2423, 0.7112, 0.5986], ["O", 0.4675, 0.2513, 0.4829], ["O", 0.0964, 0.0325, 0.3734], ["Ta", 0.0847, 0.802, 0.5995], ["Mg", 0.0369, 0.5053, 0.4163], ["Mg", 0.2784, 0.9341, 0.1002], ["Mg", 0.6306, 0.2076, 0.9694], ["O", 0.7638, 0.75, 0.3709], ["O", 0.606, 0.044, 0.909], ["O", 0.1405, 0.88, 0.1877], ["Ta", 0.7736, 0.8161, 0.1971], ["O", 0.942, 0.7668, 0.1986], ["Mg", 0.5866, 0.5529, 0.714], ["Ta", 0.4536, 0.4225, 0.1249], ["O", 0.6164, 0.5833, 0.5481], ["O", 0.5127, 0.829, 0.9832], ["O", 0.9476, 0.2445, 0.9562], ["O", 0.5528, 0.1405, 0.6707], ["O", 0.4524, 0.7438, 0.4293], ["O", 0.598, 0.3862, 0.6865], ["O", 0.9554, 0.9195, 0.5687], ["O", 0.7778, 0.3288, 0.1887], ["Ta", 0.4796, 0.888, 0.351], ["Mg", 0.7714, 0.7903, 0.7674], ["O", 0.5458, 0.3156, 0.2457], ["O", 0.8692, 0.4562, 0.7942], ["O", 0.4341, 0.0528, 0.0666], ["O", 0.6088, 0.8811, 0.2235], ["O", 0.3242, 0.1059, 0.8456], ["Ta", 0.0142, 0.5979, 0.1568], ["O", 0.606, 0.4866, 0.0882], ["Mg", 0.0199, 0.5028, 0.689], ["Ta", 0.0342, 0.8153, 0.9327], ["O", 0.6312, 0.9252, 0.4493], ["O", 0.9753, 0.2356, 0.4377], ["Ta", 0.7575, 0.6113, 0.4738], ["O", 0.825, 0.9695, 0.7946], ["O", 0.9025, 0.5324, 0.2759], ["O", 0.6171, 0.8859, 0.7311], ["O", 0.015, 0.2006, 0.1802], ["Ta", 0.2486, 0.9588, 0.7965], ["O", 0.3282, 0.288, 0.1629], ["O", 0.2242, 0.2031, 0.6053], ["Mg", 0.3708, 0.8327, 0.5806], ["O", 0.2265, 0.2969, 0.9346], ["Ta", 0.5771, 0.9531, 0.0572], ["O", 0.0092, 0.6757, 0.6561], ["O", 0.6775, 0.1171, 0.1135], ["O", 0.2089, 0.9409, 0.6178], ["O", 0.0654, 0.3384, 0.7589], ["O", 0.3815, 0.4613, 0.548], ["Ta", 0.7898, 0.8951, 0.4882], ["Mg", 0.2476, 0.0632, 0.4953], ["Ta", 0.0878, 0.2096, 0.3281], ["Mg", 0.2285, 0.4626, 0.2194], ["O", 0.7482, 0.8985, 0.057], ["Mg", 0.0405, 0.1107, 0.0275], ["O", 0.8648, 0.9377, 0.33], ["O", 0.0821, 0.7809, 0.427], ["O", 0.7205, 0.1907, 0.4095], ["O", 0.6752, 0.5296, 0.3398], ["O", 0.4829, 0.2903, 0.0012], ["Ta", 0.196, 0.2389, 0.7662], ["Mg", 0.574, 0.0944, 0.4906], ["O", 0.0852, 0.6805, 0.0226], ["O", 0.8976, 0.7359, 0.8819], ["Ta", 0.8845, 0.2903, 0.8104], ["O", 0.7323, 0.2245, 0.8333], ["O", 0.5323, 0.0919, 0.3089]]}, "structure_after_r2scan": {"lattice_angstrom": [[11.252, 0.062, -0.181], [0.062, 11.08, -0.03], [-0.181, -0.03, 11.502]], "sites_fractional": [["O", 0.8635, 0.5116, 0.0569], ["Ta", 0.2849, 0.5468, 0.674], ["O", 0.3621, 0.8821, 0.2354], ["O", 0.9036, 0.1866, 0.6841], ["O", 0.3293, 0.5094, 0.0555], ["Ta", 0.7467, 0.4943, 0.1887], ["Ta", 0.3311, 0.19, 0.0226], ["Ta", 0.0356, 0.8954, 0.3103], ["Ta", 0.6713, 0.0341, 0.7535], ["O", 0.2018, 0.0998, 0.0658], ["Mg", 0.9447, 0.3404, 0.1011], ["O", 0.2196, 0.8801, 0.9367], ["O", 0.9823, 0.9451, 0.9832], ["O", 0.3349, 0.3751, 0.7431], ["O", 0.3815, 0.871, 0.7532], ["O", 0.1467, 0.4817, 0.567], ["Mg", 0.8063, 0.5818, 0.9031], ["O", 0.0843, 0.8643, 0.7639], ["O", 0.2561, 0.1979, 0.3871], ["O", 0.4058, 0.9754, 0.4756], ["Mg", 0.968, 0.0194, 0.7146], ["Mg", 0.2406, 0.354, 0.4895], ["Mg", 0.8477, 0.1847, 0.525], ["O", 0.1302, 0.605, 0.2708], ["O", 0.7299, 0.67, 0.1531], ["O", 0.178, 0.5542, 0.7966], ["O", 0.6691, 0.6539, 0.8185], ["Mg", 0.5136, 0.7596, 0.8208], ["O", 0.8863, 0.5134, 0.5197], ["O", 0.776, 0.756, 0.5869], ["Ta", 0.4592, 0.2905, 0.6367], ["Mg", 0.41, 0.2302, 0.3205], ["O", 0.3995, 0.4881, 0.2781], ["O", 0.12, 0.0959, 0.7702], ["O", 0.4279, 0.6227, 0.7288], ["Ta", 0.6578, 0.1944, 0.2552], ["O", 0.0881, 0.4514, 0.0973], ["Mg", 0.4719, 0.5542, 0.4277], ["O", 0.136, 0.3798, 0.3412], ["O", 0.7449, 0.0415, 0.5821], ["Mg", 0.1877, 0.4883, 0.9566], ["O", 0.2444, 0.7057, 0.5993], ["O", 0.4851, 0.2552, 0.4803], ["O", 0.0986, 0.0364, 0.3861], ["Ta", 0.0936, 0.7999, 0.5918], ["Mg", 0.034, 0.5068, 0.416], ["Mg", 0.2703, 0.9343, 0.1011], ["Mg", 0.6305, 0.21, 0.9689], ["O", 0.7743, 0.7471, 0.3756], ["O", 0.603, 0.0424, 0.9066], ["O", 0.1203, 0.912, 0.1832], ["Ta", 0.7709, 0.819, 0.2031], ["O", 0.942, 0.7673, 0.2027], ["Mg", 0.5871, 0.5465, 0.7124], ["Ta", 0.4531, 0.4275, 0.1288], ["O", 0.6165, 0.5698, 0.5479], ["O", 0.5158, 0.8214, 0.9799], ["O", 0.9561, 0.2398, 0.9581], ["O", 0.5425, 0.1354, 0.6704], ["O", 0.4546, 0.74, 0.4299], ["O", 0.5789, 0.3763, 0.7015], ["O", 0.9542, 0.9231, 0.5625], ["O", 0.7772, 0.3231, 0.1807], ["Ta", 0.4756, 0.8858, 0.3497], ["Mg", 0.7702, 0.7869, 0.7631], ["O", 0.5492, 0.3199, 0.2482], ["O", 0.8686, 0.4539, 0.7948], ["O", 0.4284, 0.046, 0.066], ["O", 0.6019, 0.8794, 0.2189], ["O", 0.3254, 0.1118, 0.8504], ["Ta", 0.0143, 0.6009, 0.1579], ["O", 0.6029, 0.491, 0.0914], ["Mg", 0.0142, 0.5045, 0.6848], ["Ta", 0.0392, 0.8093, 0.921], ["O", 0.6327, 0.9238, 0.4392], ["O", 0.9861, 0.2443, 0.4528], ["Ta", 0.7553, 0.6063, 0.4768], ["O", 0.8226, 0.9653, 0.7868], ["O", 0.9108, 0.5231, 0.2723], ["O", 0.6123, 0.8831, 0.7282], ["O", 0.0068, 0.1961, 0.1918], ["Ta", 0.2501, 0.9598, 0.7949], ["O", 0.327, 0.2892, 0.1648], ["O", 0.276, 0.2103, 0.6163], ["Mg", 0.3749, 0.8286, 0.5817], ["O", 0.2298, 0.305, 0.9314], ["Ta", 0.5774, 0.9508, 0.0516], ["O", 0.007, 0.6778, 0.641], ["O", 0.6716, 0.1142, 0.1115], ["O", 0.2144, 0.9412, 0.6153], ["O", 0.0658, 0.3353, 0.7531], ["O", 0.3793, 0.4547, 0.5458], ["Ta", 0.7907, 0.894, 0.4897], ["Mg", 0.2571, 0.0667, 0.5026], ["Ta", 0.086, 0.2116, 0.3365], ["Mg", 0.2282, 0.4615, 0.2188], ["O", 0.7496, 0.8961, 0.061], ["Mg", 0.0303, 0.099, 0.0477], ["O", 0.8625, 0.9422, 0.3287], ["O", 0.0889, 0.783, 0.4221], ["O", 0.7351, 0.1839, 0.399], ["O", 0.685, 0.5255, 0.3394], ["O", 0.4811, 0.2908, 0.0083], ["Ta", 0.2059, 0.2478, 0.7706], ["Mg", 0.58, 0.0946, 0.4896], ["O", 0.0876, 0.6806, 0.0241], ["O", 0.9037, 0.7263, 0.8686], ["Ta", 0.8871, 0.2861, 0.8138], ["O", 0.7346, 0.2229, 0.8386], ["O", 0.5291, 0.0932, 0.3075]]}, "run_times": ["r²SCAN and HSE06 on the channel's crystal in our DFT code (8 atoms): 8 s on 16 vCPUs (Intel Xeon).", "melt, quench and vibrations of the glass with PET-MAD, 6 runs (110 atoms): 1,496 to 3,610 s each on 4 vCPUs (AMD EPYC).", "r²SCAN relaxation of the glass in our DFT code, 6 runs (110 atoms): 138 to 618 s each on 16 vCPUs (AMD EPYC, Intel Xeon).", "levels of the glass in our DFT code, once with HSE06 and twice with dielectric-dependent PBE0, 6 runs (110 atoms): 251 to 332 s each on 16 vCPUs (AMD EPYC).", "melt and quench of the insulator on the channel with PET-MAD, 10 runs (279 atoms): 734 to 1,786 s each on 16 vCPUs (AMD EPYC, Intel Xeon).", "r²SCAN relaxation of the stack in our DFT code, 10 runs (375 atoms): 192 to 468 s each on 16 vCPUs (AMD EPYC, Intel Xeon)."]}